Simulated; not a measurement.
{"series": "Hyperfine couplings: single H atoms in oxygen vacancies in amorphous In–Ga–Zn oxide (In:Ga:Zn = 10:1:1)", "what_changes": "the site", "about": "These values are gathered from the members' own records, and the series may have further members that aren't given here. A pair of members is compared in the methods that have both. The methods disagree on it if two put it in opposite orders, each by more than any stated margin, and it's otherwise too close to tell if one is within that margin. Signs are counted likewise. A percentage is null where the mean size is within the margin. Agreement between methods doesn't show that they're right.", "quantities": [{"quantity": "the standard deviation of the whole ESR pattern at charge 0 (with one electron trapped on metals), in mT", "methods_and_checks": ["Plane-wave PAW DFT in VASP 6.6.1, with the potentials In_d, Ga_d_GW, Zn, O and H, at 450 eV, in a periodic amorphous cell of about 72 metal atoms, made self-consistent at the one k-point (¼, ¼, ¼). Each run begins with a rough one in PBEsol, which in a charged cell gives a BRMIX warning, as it starts from neutral atoms. Every run is a single point at a structure that r²SCAN relaxed in our DFT code, in a cell that a learned potential had quenched. A defect's structure is a minimum from a search about one site. It needn't be the lowest there, nor its charge the stable one. The cell has one defect for about 100 O, and a uniform background cancels any charge. Its O are matched to the perfect film's by the least movement, which also names any vacant site, and a distance from the defect is from the nearest of that site and its H. r²SCAN and LAK are meta-GGAs, and HSE06 is a screened hybrid. A hyperfine coupling, as ESR or ENDOR sees it, is between the cell's one unpaired electron and a nucleus, with the atoms at rest, scalar relativity and no spin–orbit coupling. It has an isotropic (Fermi contact) part and a dipolar one, and its principal values include both. The core's polarisation is included for O, and left out for the metals. The nuclear g-factors are 5.586 for ¹H, −0.758 for ¹⁷O, 1.231 for ¹¹⁵In, 1.344 for ⁶⁹Ga and 0.350 for ⁶⁷Zn, from PySCF's table. An atom's spin is that within its own sphere, so the atoms' spins add up to less than one, and H's small sphere holds only about 37% of a neutral H atom's. The spread is the share of the atoms over which the spin lies, by the participation ratio of their spins' sizes. The pattern's standard deviation is that in field of all the ESR lines together, resolved splittings included, from the couplings of all the cell's In, Ga and H, taken as those isotopes, over all directions, at a g of 2 and in a much greater field. It isn't one line's width, and where one nucleus gives most of it, ESR may see separate lines. In, Ga and Zn count as bonded to O within 2.65, 2.35 and 2.5 Å, and to H within 2.45, 2.2 and 2.25, and H to O within 1.3. Such a form is almost never the stable one, and many sites have none. Of about 2,100, 99% lay over the mean of the two neighbouring charges in HSE06, and a neutral H atom by 1.7 to 3.2 eV. In eight small radicals in r²SCAN, each element's largest principal values were on average within 3% of those of PySCF with all electrons. In another, whose spin lies in a p orbital of O, r²SCAN's isotropic part there was 50% too large, and HSE06's 4%. At a Zn with spin in its d shell, the core's term that is left out can exceed the isotropic coupling. In six defects' cells in r²SCAN, four k-points moved the largest isotropic coupling by at most 3%, though in three the gap closed, so a larger cell, which wasn't tried, might not hold the electron so. LAK's and HSE06's values are at r²SCAN's structure, and would differ at their own. No second code has repeated a film. Against the largest principal values at ten nuclei, of interstitial Zn in ZnSe, H in CaF₂, muonium in MgO and the radicals ZnH, GaO and InO, HSE06's median miss was 5%, with eight within 30%, which passes our bars of 15% and three quarters. r²SCAN's was 5%, and LAK's 6%. But the only Ga and In among them, in GaO and InO, were 46 and 68% too small in HSE06, 30 and 44% in r²SCAN, and 10 and 12% in LAK. We found no measured coupling of a vacancy, or in a film."], "members": [{"member": "cell 4, site 117", "note": "Its form is shallow in r²SCAN, and may ionise in a larger cell.", "r²SCAN": 494.0, "LAK": 549.5, "HSE06": 553.5}, {"member": "cell 4, site 130", "note": "Its form is shallow in r²SCAN, and may ionise in a larger cell. Its form is a separate and much higher structure.", "r²SCAN": 618.1, "LAK": 668.1, "HSE06": 654.7}, {"member": "cell 6, site 133", "note": "Its form is shallow in r²SCAN, and may ionise in a larger cell.", "r²SCAN": 319.6, "LAK": 326.2, "HSE06": 338.5}, {"member": "cell 6, site 79", "note": "Its form is shallow in r²SCAN, and may ionise in a larger cell. Its form is a separate and much higher structure.", "r²SCAN": 258.0, "LAK": 262.3, "HSE06": 267.1}, {"member": "cell 7, site 116", "note": "Its form is shallow in r²SCAN, and may ionise in a larger cell.", "r²SCAN": 688.2, "LAK": 725.3, "HSE06": 716.5}, {"member": "cell 7, site 128", "note": "Its form is shallow in r²SCAN, and may ionise in a larger cell. Its form lies over another that a wider search found at its site.", "r²SCAN": 519.5, "LAK": 544.3, "HSE06": 545.5}], "agreement": {"margin": 1.0, "all methods": {"on_each_member's_sign": {"agree": 6, "disagree": 0}, "on_each_pair's_order": {"agree": 14, "disagree": 1}}, "LAK against r²SCAN": {"on_each_member's_sign": {"agree": 6, "disagree": 0}, "on_each_pair's_order": {"agree": 14, "disagree": 1}, "mean_difference": 29.7, "mean_absolute_difference_as_percent_of_the_mean_size": 6.2, "mean_absolute_difference_in_changes_between_members_as_percent_of_their_mean_size": 13.0}, "HSE06 against r²SCAN": {"on_each_member's_sign": {"agree": 6, "disagree": 0}, "on_each_pair's_order": {"agree": 14, "disagree": 1}, "mean_difference": 29.7, "mean_absolute_difference_as_percent_of_the_mean_size": 6.2, "mean_absolute_difference_in_changes_between_members_as_percent_of_their_mean_size": 10.0}}}, {"quantity": "¹H's isotropic coupling at an H that isn't a hydroxyl's at charge 0 (with one electron trapped on metals), in MHz", "methods_and_checks": ["Plane-wave PAW DFT in VASP 6.6.1, with the potentials In_d, Ga_d_GW, Zn, O and H, at 450 eV, in a periodic amorphous cell of about 72 metal atoms, made self-consistent at the one k-point (¼, ¼, ¼). Each run begins with a rough one in PBEsol, which in a charged cell gives a BRMIX warning, as it starts from neutral atoms. Every run is a single point at a structure that r²SCAN relaxed in our DFT code, in a cell that a learned potential had quenched. A defect's structure is a minimum from a search about one site. It needn't be the lowest there, nor its charge the stable one. The cell has one defect for about 100 O, and a uniform background cancels any charge. Its O are matched to the perfect film's by the least movement, which also names any vacant site, and a distance from the defect is from the nearest of that site and its H. r²SCAN and LAK are meta-GGAs, and HSE06 is a screened hybrid. A hyperfine coupling, as ESR or ENDOR sees it, is between the cell's one unpaired electron and a nucleus, with the atoms at rest, scalar relativity and no spin–orbit coupling. It has an isotropic (Fermi contact) part and a dipolar one, and its principal values include both. The core's polarisation is included for O, and left out for the metals. The nuclear g-factors are 5.586 for ¹H, −0.758 for ¹⁷O, 1.231 for ¹¹⁵In, 1.344 for ⁶⁹Ga and 0.350 for ⁶⁷Zn, from PySCF's table. An atom's spin is that within its own sphere, so the atoms' spins add up to less than one, and H's small sphere holds only about 37% of a neutral H atom's. The spread is the share of the atoms over which the spin lies, by the participation ratio of their spins' sizes. The pattern's standard deviation is that in field of all the ESR lines together, resolved splittings included, from the couplings of all the cell's In, Ga and H, taken as those isotopes, over all directions, at a g of 2 and in a much greater field. It isn't one line's width, and where one nucleus gives most of it, ESR may see separate lines. In, Ga and Zn count as bonded to O within 2.65, 2.35 and 2.5 Å, and to H within 2.45, 2.2 and 2.25, and H to O within 1.3. Such a form is almost never the stable one, and many sites have none. Of about 2,100, 99% lay over the mean of the two neighbouring charges in HSE06, and a neutral H atom by 1.7 to 3.2 eV. In eight small radicals in r²SCAN, each element's largest principal values were on average within 3% of those of PySCF with all electrons. In another, whose spin lies in a p orbital of O, r²SCAN's isotropic part there was 50% too large, and HSE06's 4%. At a Zn with spin in its d shell, the core's term that is left out can exceed the isotropic coupling. In six defects' cells in r²SCAN, four k-points moved the largest isotropic coupling by at most 3%, though in three the gap closed, so a larger cell, which wasn't tried, might not hold the electron so. LAK's and HSE06's values are at r²SCAN's structure, and would differ at their own. No second code has repeated a film. Against the largest principal values at ten nuclei, of interstitial Zn in ZnSe, H in CaF₂, muonium in MgO and the radicals ZnH, GaO and InO, HSE06's median miss was 5%, with eight within 30%, which passes our bars of 15% and three quarters. r²SCAN's was 5%, and LAK's 6%. But the only Ga and In among them, in GaO and InO, were 46 and 68% too small in HSE06, 30 and 44% in r²SCAN, and 10 and 12% in LAK. We found no measured coupling of a vacancy, or in a film."], "members": [{"member": "cell 4, site 117, H 176 (In2)", "note": "Its form is shallow in r²SCAN, and may ionise in a larger cell.", "r²SCAN": 14.0, "LAK": 10.0, "HSE06": 9.0}, {"member": "cell 4, site 130, H 176 (Ga)", "note": "Its form is shallow in r²SCAN, and may ionise in a larger cell. Its form is a separate and much higher structure.", "r²SCAN": 30.0, "LAK": 27.0, "HSE06": 25.0}, {"member": "cell 6, site 133, H 176 (In2)", "note": "Its form is shallow in r²SCAN, and may ionise in a larger cell.", "r²SCAN": 30.0, "LAK": 27.0, "HSE06": 25.0}, {"member": "cell 6, site 79, H 176 (In2)", "note": "Its form is shallow in r²SCAN, and may ionise in a larger cell. Its form is a separate and much higher structure.", "r²SCAN": 302.0, "LAK": 277.0, "HSE06": 280.0}, {"member": "cell 7, site 116, H 176 (InGa)", "note": "Its form is shallow in r²SCAN, and may ionise in a larger cell.", "r²SCAN": 25.0, "LAK": 24.0, "HSE06": 20.0}, {"member": "cell 7, site 128, H 176 (Ga)", "note": "Its form is shallow in r²SCAN, and may ionise in a larger cell. Its form lies over another that a wider search found at its site.", "r²SCAN": 57.0, "LAK": 59.0, "HSE06": 48.0}], "agreement": {"margin": 10.0, "all methods": {"on_each_member's_sign": {"agree": 5, "disagree": 0, "too_close_to_tell": 1}, "on_each_pair's_order": {"agree": 12, "disagree": 0, "too_close_to_tell": 3}}, "LAK against r²SCAN": {"on_each_member's_sign": {"agree": 5, "disagree": 0, "too_close_to_tell": 1}, "on_each_pair's_order": {"agree": 12, "disagree": 0, "too_close_to_tell": 3}, "mean_difference": -5.67, "mean_absolute_difference_as_percent_of_the_mean_size": 8.3, "mean_absolute_difference_in_changes_between_members_as_percent_of_their_mean_size": 9.4}, "HSE06 against r²SCAN": {"on_each_member's_sign": {"agree": 5, "disagree": 0, "too_close_to_tell": 1}, "on_each_pair's_order": {"agree": 12, "disagree": 0, "too_close_to_tell": 3}, "mean_difference": -8.5, "mean_absolute_difference_as_percent_of_the_mean_size": 11.1, "mean_absolute_difference_in_changes_between_members_as_percent_of_their_mean_size": 6.3}}}, {"quantity": "¹¹⁵In's isotropic coupling at the metal with the most spin at charge 0 (with one electron trapped on metals), in MHz", "methods_and_checks": ["Plane-wave PAW DFT in VASP 6.6.1, with the potentials In_d, Ga_d_GW, Zn, O and H, at 450 eV, in a periodic amorphous cell of about 72 metal atoms, made self-consistent at the one k-point (¼, ¼, ¼). Each run begins with a rough one in PBEsol, which in a charged cell gives a BRMIX warning, as it starts from neutral atoms. Every run is a single point at a structure that r²SCAN relaxed in our DFT code, in a cell that a learned potential had quenched. A defect's structure is a minimum from a search about one site. It needn't be the lowest there, nor its charge the stable one. The cell has one defect for about 100 O, and a uniform background cancels any charge. Its O are matched to the perfect film's by the least movement, which also names any vacant site, and a distance from the defect is from the nearest of that site and its H. r²SCAN and LAK are meta-GGAs, and HSE06 is a screened hybrid. A hyperfine coupling, as ESR or ENDOR sees it, is between the cell's one unpaired electron and a nucleus, with the atoms at rest, scalar relativity and no spin–orbit coupling. It has an isotropic (Fermi contact) part and a dipolar one, and its principal values include both. The core's polarisation is included for O, and left out for the metals. The nuclear g-factors are 5.586 for ¹H, −0.758 for ¹⁷O, 1.231 for ¹¹⁵In, 1.344 for ⁶⁹Ga and 0.350 for ⁶⁷Zn, from PySCF's table. An atom's spin is that within its own sphere, so the atoms' spins add up to less than one, and H's small sphere holds only about 37% of a neutral H atom's. The spread is the share of the atoms over which the spin lies, by the participation ratio of their spins' sizes. The pattern's standard deviation is that in field of all the ESR lines together, resolved splittings included, from the couplings of all the cell's In, Ga and H, taken as those isotopes, over all directions, at a g of 2 and in a much greater field. It isn't one line's width, and where one nucleus gives most of it, ESR may see separate lines. In, Ga and Zn count as bonded to O within 2.65, 2.35 and 2.5 Å, and to H within 2.45, 2.2 and 2.25, and H to O within 1.3. Such a form is almost never the stable one, and many sites have none. Of about 2,100, 99% lay over the mean of the two neighbouring charges in HSE06, and a neutral H atom by 1.7 to 3.2 eV. In eight small radicals in r²SCAN, each element's largest principal values were on average within 3% of those of PySCF with all electrons. In another, whose spin lies in a p orbital of O, r²SCAN's isotropic part there was 50% too large, and HSE06's 4%. At a Zn with spin in its d shell, the core's term that is left out can exceed the isotropic coupling. In six defects' cells in r²SCAN, four k-points moved the largest isotropic coupling by at most 3%, though in three the gap closed, so a larger cell, which wasn't tried, might not hold the electron so. LAK's and HSE06's values are at r²SCAN's structure, and would differ at their own. No second code has repeated a film. Against the largest principal values at ten nuclei, of interstitial Zn in ZnSe, H in CaF₂, muonium in MgO and the radicals ZnH, GaO and InO, HSE06's median miss was 5%, with eight within 30%, which passes our bars of 15% and three quarters. r²SCAN's was 5%, and LAK's 6%. But the only Ga and In among them, in GaO and InO, were 46 and 68% too small in HSE06, 30 and 44% in r²SCAN, and 10 and 12% in LAK. We found no measured coupling of a vacancy, or in a film."], "members": [{"member": "cell 4, site 117, In 59 (3 O)", "note": "Its form is shallow in r²SCAN, and may ionise in a larger cell.", "r²SCAN": 4780.0, "LAK": 5334.0, "HSE06": 5366.0}, {"member": "cell 4, site 130, In 21 (4 O)", "note": "Its form is shallow in r²SCAN, and may ionise in a larger cell. Its form is a separate and much higher structure.", "r²SCAN": 6015.0, "LAK": 6506.0, "HSE06": 6374.0}, {"member": "cell 6, site 133, In 8 (4 O)", "note": "Its form is shallow in r²SCAN, and may ionise in a larger cell.", "r²SCAN": 2779.0, "LAK": 2869.0, "HSE06": 2946.0}, {"member": "cell 6, site 79, In 1 (3 O and 1 H)", "note": "Its form is shallow in r²SCAN, and may ionise in a larger cell. Its form is a separate and much higher structure.", "r²SCAN": 1779.0, "LAK": 1823.0, "HSE06": 1806.0}, {"member": "cell 7, site 116, In 51 (3 O)", "note": "Its form is shallow in r²SCAN, and may ionise in a larger cell.", "r²SCAN": 6703.0, "LAK": 7065.0, "HSE06": 6979.0}, {"member": "cell 7, site 128, In 10 (4 O)", "note": "Its form is shallow in r²SCAN, and may ionise in a larger cell. Its form lies over another that a wider search found at its site.", "r²SCAN": 5055.0, "LAK": 5300.0, "HSE06": 5310.0}], "agreement": {"margin": 10.0, "all methods": {"on_each_member's_sign": {"agree": 6, "disagree": 0}, "on_each_pair's_order": {"agree": 14, "disagree": 1}}, "LAK against r²SCAN": {"on_each_member's_sign": {"agree": 6, "disagree": 0}, "on_each_pair's_order": {"agree": 14, "disagree": 1}, "mean_difference": 298.0, "mean_absolute_difference_as_percent_of_the_mean_size": 6.6, "mean_absolute_difference_in_changes_between_members_as_percent_of_their_mean_size": 11.2}, "HSE06 against r²SCAN": {"on_each_member's_sign": {"agree": 6, "disagree": 0}, "on_each_pair's_order": {"agree": 14, "disagree": 1}, "mean_difference": 278.0, "mean_absolute_difference_as_percent_of_the_mean_size": 6.2, "mean_absolute_difference_in_changes_between_members_as_percent_of_their_mean_size": 9.8}}}]}